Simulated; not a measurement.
{"formula": "PrCu3Fe4O12", "space_group": "Im-3", "property": "band gap and magnetic moments under pressure", "method": {"name": "r²SCAN+U (U = 2.5 eV on Fe), from cells of slightly less and more volume with the shape and atoms relaxed, at 0 K", "program": "our DFT code", "known_error": "In our tests of r²SCAN on nine mostly stiff crystals without moments, the gap's dE/d ln V was on average 1.0 eV from the measured one and its dE/dP 7 meV per GPa, though a soft crystal's error per GPa can be many times that, and those tests say nothing of a magnet's slopes; none of those tests used our PAW files with 4f in the core."}, "notes": ["With 4f held in the core, the band edges are those of the other electrons, and the real crystal may have a 4f level between them.", "The remaining notes are on the crystal's structure and ground state.", "The measured crystal that matches it was made under high pressure, and may be only metastable at normal pressure.", "Pr is calculated as trivalent, with its 4f electrons held in the core, so their moment and levels are left out. Its PAW file is pslibrary's, regenerated with an added f projector that was set by agreement with VASP.", "Pr's filled 4f level can really lie above the anions' bands, and narrow the gap greatly.", "In our tests on oxides, the gap in r²SCAN with a U missed measured ones by 0.5 eV on average, and was about as often too wide as too narrow.", "r²SCAN+U can choose the wrong magnetic order, or give one to a crystal that really has none."], "caution": "Some of these results are doubtful; see the notes after them.", "values": {"gap_slope_with_pressure_meV_per_GPa": -3.9, "gap_slope_with_log_volume_eV": 0.82, "least_direct_gap_slope_with_log_volume_eV": 1.05, "log_moment_slope_with_log_volume": 0.13, "hydrostatic_bulk_modulus_GPa": 208}, "structure": {"cell": {"a": 7.412}, "sites": [["Pr", "2a", 0, 0, 0], ["Cu", "6b", 0, 0.5, 0.5], ["Fe", "8c", 0.25, 0.25, 0.25], ["O", "24g", 0, 0.1667, 0.312]], "relaxed_in": "r²SCAN+U (U = 2.5 eV on Fe)", "starting_structure": "a measured one from the Crystallography Open Database"}, "ground_state": {"method": "r²SCAN+U", "program": "our DFT code", "energy_above_hull_meV_per_atom": 0, "band_gap_eV": 1.03, "magnetic_order_without_4f_moments": "antiferromagnetic"}, "notes_on_the_results": {"notes": ["With 2% less and more volume (steps of 0.02 in ln V), and the shape and atoms relaxed, in the same magnetic order, the pressure changes by +4.35 and −3.98 GPa, which is a bulk modulus of 208 GPa.", "The r²SCAN+U gap changes by −18 meV when squeezed and by +14 meV when stretched, so dE/d ln V is 0.82 eV and dE/dP is −3.9 meV per GPa.", "The least direct gap changes by −23 meV when squeezed and by +19 meV when stretched, so its dE/d ln V is 1.05 eV and its dE/dP is −5.1 meV per GPa.", "The integral of the spin density's size, which is 0.88 μB per atom, changes by −0.26% when squeezed and by +0.24% when stretched, so d ln m/d ln V is 0.13.", "A slope of under 1 eV in the volume is within the method's error, so even its sign is unsure."]}, "run_times": {"this_property": ["Our DFT code, r²SCAN+U relaxation in a fixed cell, 3 runs (40 atoms, 5×5×5 k-mesh, spin-polarised): from 24 s (1 step) to 61 s (3 steps) on 16 vCPUs (AMD EPYC), summing to 2.0 min.", "Our DFT code, r²SCAN+U single point with band energies, 3 runs (40 atoms, 5×5×5 k-mesh, bands at 21 k-points, spin-polarised): 26 to 30 s each on 16 vCPUs (AMD EPYC), summing to 85 s.", "Together these used 55 vCPU-minutes."]}}